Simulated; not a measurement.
{"material": "Fm-3m Ag(100) on P4₁2₁2 Ti₅Si₄(001)", "family": "joints between two conductors", "design": {"substrate": "Ti5Si4", "film": "Ag", "fit": 1}, "method": "One abrupt interface between two stoichiometric slabs in vacuum, at 0 K, with the film strained to the substrate. Indices are on the axes of each space group's standard setting. Each crystal was relaxed beforehand in r²SCAN+rVV10 in VASP. The learned potential PET-MAD ranked its faces and endings, and with D3 chose the arrangement, and but for magnetic metals and some other magnets set the film's thinning and inner displacements and each slab's far face, which DFT holds as they are. r²SCAN+rVV10 in our DFT code (PAW, 480 eV, dipole correction) relaxed up to 6 Å on each side of the interface, and the same atoms of each slab alone, for up to three pairs of endings. The values are those of the pair with the highest work of separation less the cost of its two cuts, which is the potential's less what the bare slabs gain in DFT.", "check_against_measurements": {"summary": "The works were compared with published values for 30 pairs. The 6 pairs of solid elements, whose values rest on estimated surface energies, were 0.27 J/m² off (root mean square), but the 24 of a metal on a carbide, nitride or boride, mostly measured as liquid drops and then raised by 28% (the median by which the solid metals' calculated surface energies exceed their liquids' measured surface tensions), were 1.3 J/m² too high on average, and their differences hardly beat predicting none (1.15 against 1.26 J/m²). The work functions of 41 faces, nearly all of elements, were 0.31 eV off, and 0.11 eV too low on average. Works between other compounds, and the distance, are unchecked. About a fifth of the library was added after this comparison: most of its magnets, ordered alloys and semimetals, every crystal of over 24 atoms, and those with Pr, Nd or a noble gas.", "properties": {"work of separation": {"bar": "missed, with an error in a change of 1.18 J/m², against a bar of 0.45 and 1.44 for predicting no change", "least_change_taken_as_resolved": "1.45 J/m²"}, "contact potential": {"bar": "missed, with an error in a change of 0.41 eV, against a bar of 0.30 and 0.82 for predicting no change", "least_change_taken_as_resolved": "0.45 eV"}}}, "warnings": ["Only those faces of Ti₅Si₄ that have small cells were tried, so it may have one of lower energy.", "Nothing tests how far the two crystals would react in time, or whether this interface could be grown. Other faces, endings or oxygen contents can give very different values."], "caution": "Some of these results are doubtful; see the notes after them.", "substrate": {"formula": "Ti5Si4", "space_group": "P4_12_12", "lattice_lengths_A": [6.679, 6.679, 12.144], "face": "(001)", "cells_in_the_ending": 1, "outer_planes_before_relaxing": "Ti, Ti at 0.4 Å, Si₂ at 0.9 Å, Ti₂ at 1.5 Å", "on_the_relaxed_bare_face": "each element's outermost atom lies at a depth of 0.0 Å for Ti and 0.4 Å for Si", "bare_work_function_eV": 3.6}, "film": {"formula": "Ag", "space_group": "Fm-3m", "lattice_lengths_A": [4.083, 4.083, 4.083], "face": "(100)", "cells_in_the_ending": 1, "outer_planes_before_relaxing": "Ag, Ag at 2.0 Å", "note": "The lattice lengths are the unstrained crystal's, and the bare levels the strained film's.", "bare_work_function_eV": 4.24}, "fit": "5 cells of Ag(100) on 1 of Ti₅Si₄(001), with [031] along [100], in 44.6 Å² and 66 atoms; the film is strained by +3.5% and +3.5% in the plane and −4.8% along its normal", "values": {"work_of_separation_J_per_m2": 2.47, "shortest_distance_across_A": 2.52, "contact_potential_eV": 0.64}, "standard_errors": {}, "definitions": {"work_of_separation_J_per_m2": "The energy to part the interface into two relaxed slabs, with the film still strained.", "shortest_distance_across_A": "The shortest distance between an atom of the substrate and one of the film.", "contact_potential_eV": "The film's work function less the substrate's, on the bare faces that join."}, "search": ["the learned potential PET-MAD, with D3's dispersion, relaxed 48 placings of 3 pairs of endings, and has a work of separation of 2.74 J/m² for this one", "Ti₅Si₄ ends, before relaxing and in one cell of its face, in Ti, Ti at 0.4 Å, Si₂ at 0.9 Å, Ti₂ at 1.5 Å"], "other_endings": ["in the same DFT with Ti₅Si₄ ending in Ti, Si₂ at 0.5 Å, Ti₂ at 1.1 Å, Si₂ at 1.8 Å, which ranks 0.08 J/m² behind: contact potential −0.17 eV and work of separation 2.38 J/m², with a bare work function of 4.41 eV for Ti₅Si₄ and Ag–Si nearest across (its joined cell's furthest atom, of Ag, moved 1.34 Å; less sure, for a rearranged joined cell)", "in the same DFT with Ti₅Si₄ ending in Si, Ti at 0.4 Å, Ti at 0.8 Å, Ti at 1.2 Å (the cut goes through a plane of Si₂, and leaves it partly filled, with Si), which ranks 0.21 J/m² behind: contact potential +0.21 eV and work of separation 2.41 J/m², with a bare work function of 4.03 eV for Ti₅Si₄ and Ag–Si nearest across (its joined cell's furthest atom, of Ag, moved 0.71 Å)"], "bonding": "shortest distance across 2.52 Å (Ag–Si, the film's atom first); contacts within 1.17 times their covalent radii and 0.7 Å of both atoms' shortest: Ag–Si 13.5 per nm² at 2.52–2.99 Å, Ag–Ti 31.4 per nm² at 2.59–3.28 Å", "structure": {"cell_A": [[6.679, 0.0, 0.0], [0.0, 6.679, 0.0], [0.0, 0.0, 35.84]], "symbols": "Ti Si Si Ti Ti Si Si Ti Ti Ti Si Si Ti Ti Si Si Ti Ti Ti Si Si Ti Ti Si Si Ti Ti Ti Si Si Ti Ti Si Si Ti Ti Ag Ag Ag Ag Ag Ag Ag Ag Ag Ag Ag Ag Ag Ag Ag Ag Ag Ag Ag Ag Ag Ag Ag Ag Ag Ag Ag Ag Ag Ag", "substrate_atoms": 36, "positions_from_the_learned_potential_A": [[3.33, 1.01, 6.79], [5.16, 2.88, 6.7], [1.51, 5.89, 7.08], [6.63, 1.05, 7.54], [3.36, 4.35, 7.61], [1.94, 2.44, 8.26], [4.74, 6.33, 8.33], [6.65, 4.37, 8.6], [4.48, 2.19, 9.12], [2.34, 0.05, 9.56], [0.28, 2.02, 9.88], [4.31, 4.7, 10.02], [2.36, 3.32, 10.62], [5.69, 0.03, 10.67], [0.94, 5.3, 11.19], [3.65, 1.34, 11.39], [5.65, 3.32, 11.75], [1.14, 1.14, 12.14], [3.32, 5.65, 12.53], [1.33, 3.65, 12.91], [5.31, 0.95, 13.08], [0.02, 5.7, 13.62], [3.32, 2.37, 13.66], [4.71, 4.29, 14.26], [2.02, 0.28, 14.4], [0.01, 2.34, 14.76], [2.19, 4.5, 15.21], [4.41, 6.64, 15.55], [6.33, 4.75, 15.97], [2.38, 2.01, 15.96], [4.37, 3.37, 16.69], [1.06, 6.62, 16.78], [5.88, 1.43, 17.21], [2.97, 5.26, 17.59], [1.01, 3.36, 17.55], [5.4, 5.64, 18.26], [6.49, 0.45, 29.14], [0.48, 5.13, 27.24], [6.5, 0.45, 25.29], [0.52, 5.15, 23.33], [6.3, 0.43, 21.43], [0.81, 5.13, 19.68], [1.15, 3.12, 29.14], [1.82, 1.12, 27.24], [1.15, 3.13, 25.29], [1.8, 1.1, 23.34], [1.13, 3.1, 21.49], [1.35, 1.18, 19.54], [3.82, 1.79, 29.14], [4.49, 6.47, 27.24], [3.82, 1.79, 25.29], [4.5, 6.47, 23.43], [3.79, 1.72, 21.35], [3.53, 1.05, 18.12], [5.16, 4.46, 29.14], [5.83, 2.46, 27.24], [5.16, 4.46, 25.29], [5.79, 2.47, 23.34], [5.18, 4.53, 21.38], [5.7, 2.67, 19.44], [2.48, 5.8, 29.14], [3.15, 3.79, 27.24], [2.49, 5.8, 25.29], [3.18, 3.78, 23.32], [2.68, 5.86, 21.43], [3.16, 3.66, 19.52]], "relaxed_positions_A": [[3.33, 1.01, 6.79], [5.16, 2.88, 6.7], [1.51, 5.89, 7.08], [6.63, 1.05, 7.54], [3.36, 4.35, 7.61], [1.94, 2.44, 8.26], [4.74, 6.33, 8.33], [6.65, 4.37, 8.6], [4.48, 2.19, 9.12], [2.34, 0.05, 9.56], [0.28, 2.02, 9.88], [4.31, 4.7, 10.02], [2.36, 3.32, 10.62], [5.69, 0.03, 10.67], [0.94, 5.3, 11.19], [3.65, 1.34, 11.39], [5.65, 3.32, 11.75], [1.14, 1.14, 12.14], [3.32, 5.65, 12.53], [1.33, 3.66, 12.92], [5.31, 0.96, 13.09], [0.02, 5.69, 13.63], [3.32, 2.35, 13.67], [4.7, 4.3, 14.26], [2.02, 0.29, 14.41], [0.02, 2.34, 14.78], [2.19, 4.5, 15.21], [4.41, 6.66, 15.56], [6.31, 4.76, 15.97], [2.39, 2.0, 15.98], [4.37, 3.36, 16.72], [1.05, 6.62, 16.78], [5.87, 1.43, 17.23], [2.96, 5.24, 17.62], [0.99, 3.36, 17.55], [5.4, 5.64, 18.24], [6.46, 0.46, 29.16], [0.46, 5.14, 27.26], [6.47, 0.47, 25.31], [0.49, 5.16, 23.36], [6.29, 0.44, 21.46], [0.8, 5.14, 19.69], [1.12, 3.14, 29.16], [1.79, 1.13, 27.26], [1.13, 3.14, 25.31], [1.77, 1.12, 23.37], [1.1, 3.11, 21.52], [1.37, 1.19, 19.59], [3.79, 1.8, 29.16], [4.46, 6.48, 27.26], [3.8, 1.8, 25.31], [4.47, 6.47, 23.45], [3.77, 1.72, 21.37], [3.52, 1.04, 18.13], [5.13, 4.47, 29.16], [5.8, 2.47, 27.26], [5.13, 4.47, 25.31], [5.76, 2.48, 23.37], [5.17, 4.54, 21.4], [5.7, 2.65, 19.47], [2.46, 5.81, 29.16], [3.13, 3.81, 27.26], [2.46, 5.81, 25.31], [3.15, 3.78, 23.34], [2.65, 5.85, 21.48], [3.14, 3.65, 19.56]], "largest_force_eV_per_A": 0.014}, "notes_on_the_results": {"warnings": ["The joined cell has rearranged, moving an atom of Ag in Ag by 2.1 Å, and another search could end elsewhere.", "The crystals have begun to react or mix, and the values include that. These atoms have lost at least half of their shortest bonds to their own crystal, and are bonded to the other: 1 Ag of Ag (from Ag to Si)."]}, "run_times": ["structure search with the learned potential PET-MAD and D3 (66 atoms): 163 s on 16 vCPUs (AMD EPYC).", "r²SCAN+rVV10 relaxation of a slab in our DFT code, 7 runs (30 to 66 atoms): 19 to 211 s each on 16 vCPUs (AMD EPYC, Intel Xeon).", "r²SCAN+rVV10 single point of a slab in our DFT code, 7 runs (30 to 66 atoms): 24 to 355 s each on 16 vCPUs (AMD EPYC, Intel Xeon)."]}